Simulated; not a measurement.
{"formula": "Mg3SiO4F2", "space_group": "Pnma", "property": "large polarons", "method": {"name": "r²SCAN, by Fröhlich's model and Feynman's solution of it, from the band masses, the Born charges and the vibrations at Γ", "program": "dft", "known_error": "In our tests on six simple semiconductors and halides, the electrons' coupling lay within 20% of the value that follows from measurements in five (listed by Devreese, arXiv:cond-mat/0004497) and was half of it in CuCl (whose measured phonon we took from memory), and holes, edges of d or f bands and compounds of Pb, Bi or Po weren't tested."}, "notes": ["Masses are in electron masses, at the polar phonons' energy from each band edge, and α is the Fröhlich coupling. The model leaves out short-range forces, which can trap a carrier whatever its α.", "The remaining notes are on the crystal's structure and ground state.", "The gap in r²SCAN is typically 20 to 30% too narrow, by our tests."], "caution": "Some of these results are doubtful; see the notes after them.", "values": {"electron_frohlich_coupling": 2.25, "electron_polaron_binding_meV": 183, "electron_polaron_mass_m_e": 0.71, "hole_frohlich_coupling": 6.26, "hole_polaron_binding_meV": null, "hole_polaron_mass_m_e": null, "mean_longitudinal_polar_phonon_meV": 79}, "structure": {"cell": {"a": 10.248, "b": 8.718, "c": 4.707}, "sites": [["Mg", "4c", 0.0933, 0.25, 0.0065], ["Mg", "8d", 0.1328, 0.5698, 0.51], ["Si", "4c", 0.2802, 0.25, 0.5806], ["O", "4c", 0.279, 0.25, 0.2378], ["O", "4c", 0.4261, 0.25, 0.7226], ["O", "8d", 0.2086, 0.103, 0.7325], ["F", "8d", 0.0331, 0.0846, 0.2732]], "relaxed_in": "r²SCAN", "starting_structure": "a measured one from the Crystallography Open Database"}, "ground_state": {"method": "r²SCAN", "program": "dft", "energy_above_hull_meV_per_atom": 0, "magnetic_order": "none"}, "notes_on_the_results": {"notes": ["ε∞ is 2.46 and ε₀ is 6.30, and 1/ε∞ − 1/ε₀, as a mean over directions, is 0.248. The longitudinal polar modes that screen most lie between 56 and 127 meV.", "Electrons, at Γ: the conductivity mass is 0.46, and α uses ⟨√m⟩² = 0.46. Summed over the polar modes, α is 2.25, and with a mean phonon of 79 meV the length √(ħ/2mω) is 10.2 Å. The polaron is bound by 183 meV, and its mass is 0.71.", "Holes, at Γ: the conductivity mass is 3.2, and α uses ⟨√m⟩² = 3.6. Summed over the polar modes, α is 6.26, and with a mean phonon of 79 meV the length √(ħ/2mω) is 3.7 Å. The polaron is bound by 560 meV, and its mass is 53. With the band's anisotropy, the coupling is taken to add to the polaron's mass as α = 7.18 would in a round band. By direction and band, the masses run from about 2.1 to 9.4 or more, so one mass stands for them only roughly. The polaron's binding and mass count as no value, since so strongly coupled a carrier may well trap itself and hop, which a large polaron's model doesn't describe."]}, "run_times": {"this_property": ["r²SCAN DFPT Γ-point phonons, permittivity and Born charges with their ground state (40 atoms, 24 k-points, further k-points of its own for the field's response): 2.4 min on 16 vCPUs (AMD EPYC).", "r²SCAN single point with band energies (40 atoms, 24 k-points, bands at 56 k-points): 14 s on 16 vCPUs (AMD EPYC).", "Together these used 42 vCPU-minutes."]}}